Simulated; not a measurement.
{"material": "amorphous La₃₂Lu₃₀Al₂₀Hf₁₈ oxide", "nominal_atomic_percent": {"Al": 7.72, "Hf": 6.95, "La": 12.36, "Lu": 11.58, "O": 61.39}, "how_its_cells_were_made": "The learned potential PET-MAD-S 1.6 cooled 6 melts of about 101 atoms (starting temperature 4100 to 4400 K) at 91 to 280 K/ps, with its pressure corrected to DFT's, to 45% of their starting temperature, and then to 300 K in a few ps. VASP, in r²SCAN+rVV10 without spin, then relaxed each glass's atoms and volume at 0 K. Springs kept the hot anions from pairing. So fast a quench leaves more disorder than a real glass has, and the composition may really crystallise or unmix.", "cell": "Number 3 of 6. One cell's values scatter about the glass's.", "atoms_in_the_cell": {"Al": 8, "Hf": 7, "La": 12, "Lu": 12, "O": 62}, "structure": {"method": "A learned potential's quench, last relaxed in r²SCAN+rVV10 by our DFT code.", "cubic_cell_side_angstrom": 11.362, "positions_angstrom": {"Al": [[4.84, 4.64, 4.67], [5.39, 4.77, 1.51], [9.16, 0.33, 4.54], [8.54, 8.77, 0.49], [7.88, 10.2, 6.93], [3.91, 6.47, 10.46], [5.07, 1.4, 0.33], [7.08, 7.22, 2.79]], "Hf": [[1.69, 5.06, 5.58], [10.53, 11.18, 1.24], [7.9, 2.34, 2.27], [9.9, 2.37, 10.32], [2.41, 8.9, 9.1], [1.04, 7.93, 3.56], [10.86, 2.35, 7.01]], "La": [[10.89, 10.8, 8.99], [11.02, 7.72, 7.16], [2.52, 10.06, 1.39], [1.8, 10.87, 5.55], [0.39, 2.47, 3.6], [9.63, 5.09, 0.95], [7.76, 7.7, 9.07], [0.85, 5.06, 9.51], [3.96, 2.17, 3.03], [8.39, 4.42, 8.14], [6.27, 10.59, 3.55], [4.65, 6.05, 7.49]], "Lu": [[9.73, 5.26, 4.44], [4.45, 3.64, 10.0], [4.9, 10.13, 7.25], [0.04, 8.04, 11.34], [2.2, 5.33, 1.86], [1.56, 2.04, 0.33], [4.06, 8.12, 4.05], [2.94, 1.09, 8.7], [5.68, 2.06, 6.76], [5.41, 8.26, 0.43], [9.58, 8.75, 3.91], [7.19, 7.2, 5.66]], "O": [[7.02, 4.03, 1.83], [3.8, 8.21, 7.75], [6.01, 6.56, 1.6], [6.71, 8.85, 7.08], [2.08, 3.18, 2.02], [5.58, 6.76, 9.99], [7.9, 6.07, 3.75], [8.41, 10.22, 5.22], [0.63, 6.04, 0.52], [6.99, 6.11, 7.44], [9.5, 3.82, 6.16], [4.93, 3.15, 0.69], [7.81, 1.29, 3.98], [9.52, 1.35, 8.54], [9.31, 7.25, 5.6], [4.9, 1.52, 9.95], [10.6, 6.96, 3.2], [6.35, 8.3, 3.98], [6.72, 0.17, 7.04], [8.09, 8.58, 2.17], [2.32, 1.27, 4.21], [0.76, 5.68, 7.16], [2.45, 2.87, 9.9], [5.53, 3.03, 4.85], [3.21, 5.46, 9.24], [0.24, 9.18, 1.88], [1.26, 9.83, 10.64], [5.25, 6.28, 5.11], [9.67, 10.91, 3.04], [6.2, 1.04, 1.71], [0.03, 9.09, 4.95], [9.16, 9.52, 7.95], [7.1, 9.09, 10.95], [3.97, 0.88, 6.91], [11.23, 3.49, 0.04], [9.3, 7.26, 0.01], [0.81, 4.92, 3.76], [3.59, 10.52, 9.04], [0.87, 3.2, 5.84], [4.53, 9.99, 5.15], [11.24, 0.87, 10.82], [9.81, 9.83, 11.26], [5.61, 3.68, 8.14], [2.66, 7.34, 2.43], [9.15, 1.46, 0.92], [3.93, 5.37, 0.44], [10.5, 1.03, 5.39], [3.48, 0.84, 0.92], [0.94, 1.03, 7.74], [3.41, 8.11, 10.88], [10.73, 3.5, 8.71], [1.16, 9.6, 7.65], [9.54, 3.59, 2.92], [4.78, 9.43, 2.11], [3.54, 4.49, 5.88], [2.34, 9.55, 3.7], [8.58, 3.86, 10.55], [9.55, 6.34, 8.63], [0.82, 0.65, 1.89], [2.18, 7.05, 5.06], [4.31, 4.65, 2.99], [0.84, 7.5, 9.39]]}}, "density": {"method": "The volume that VASP's r²SCAN+rVV10 gave after the learned potential's quench.", "known_error": "It was 4% from the measured density (root mean square) in 45 oxide glasses and dense films.", "g_per_cm3": 7.05}, "thermal_conductivity": {"method": "Calculated by the harmonic theory of Allen and Feldman, in r²SCAN+rVV10 without spin, by our plane-wave PAW DFT code. That relaxed the cell's atoms again at its volume, to 0.003 eV/Å, and found its force constants by perturbation theory, at 500 eV and Γ. They were interpolated to 4×4×4 wavevectors, with the long-ranged forces of the Born charges. A mode's diffusivity sums its couplings to the others by the heat flux, and we gave that sum's delta function a Gaussian's standard deviation of 1 meV, which is four spacings of the lower half of the modes. The modes have Bose–Einstein statistics, and the structure is frozen at every temperature. Anharmonicity, the long free paths of sound waves, any electrons' heat and a film's interfaces are left out.", "known_error": "It usually reads low, and it failed its check on films. For about 55 bulk oxide glasses at room temperature, it gave a median 0.8 of the measured value, and 0.65 to 1.1 for eight in ten. About a quarter of those were measured as diffusivities, which we multiplied by our own heat capacities. For 19 oxide and nitride films the median was 0.8 too, but that range was 0.5 to 1.6, and it predicted the changes between one laboratory's films no better than assuming none. In–Zn and In–Ga–Zn oxides read 0.45 to 0.75, and no oxide of Hf or Zr could be checked. Other temperatures are nearly unchecked, and the cold values can be much lower still, as Si₃N₄'s was at 100 K.", "at_300_k_w_per_m_k": 0.69, "along_x_y_and_z_at_300_k_w_per_m_k": [0.656, 0.731, 0.682], "by_temperature_w_per_m_k": {"100 K": 0.358, "150 K": 0.488, "200 K": 0.581, "250 K": 0.646, "300 K": 0.69, "400 K": 0.743, "500 K": 0.773, "600 K": 0.79}}, "dielectric_response": {"method": "Perturbation theory in r²SCAN+rVV10 by our DFT code, on a shifted 2×2×2 mesh, with the ions' part from the harmonic modes at Γ. One soft mode can dominate that part in a cell.", "known_error": "These weren't themselves checked against measurements. In 356 oxide cells both constants were a median 2% above those of a method in VASP, whose static constant erred by about 25% against measured oxides. That one was 1.6 to 1.8 times too high for five of nine films with much La or Zr, and only 0.4 to 0.6 of the four highest measured constants, those of Nb₂O₅, SrTa₂O₆, LaLuO₃ and a bismuth borate.", "electronic_dielectric_constant": 3.81, "static_dielectric_constant": 16.9, "mean_born_charges_e": {"Al": 2.72, "Hf": 4.59, "La": 4.05, "Lu": 3.51, "O": -2.33}}, "notes_on_the_results": {"remarks": ["1 of the 6 melts showed Bragg peaks at first, and ended amorphous only when cooled again, faster."]}, "run_times": ["r²SCAN+rVV10 relaxation, perturbation theory with a field and Allen–Feldman sums in our DFT code (101 atoms): 933 s on 16 vCPUs (AMD EPYC)."]}